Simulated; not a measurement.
{"formula": "ZrCoIn", "space_group": "P-62m", "property": "orbital make-up of the electronic states", "method": {"name": "r²SCAN, with Löwdin's projections of the states", "program": "our DFT code", "known_error": "In our tests on 61 crystals, our DFT code and VASP agreed within 0.05 eV on a centre and 1 point on a share nine times in ten, but another choice of orbitals often changes a share by 10 to 60% of itself, and typically moves a centre by 0.1 eV, or by 0.3 for an early metal's d and 0.7 for a metal's p."}, "notes": ["Our DFT code projects the states on free atoms' orbitals, made orthogonal by Löwdin's method, and our own script averages over energy, so counts and shares are approximate.", "A shell's centre is the mean energy of the middle 80% of its filled states, over all its element's atoms, and its marks are the means around their 10% and 90% points. Its count includes its share of the bonds, so a formally empty shell has one too.", "Energies are from the Fermi level, and states are counted down to −12 eV, or −17 for Zr 4d, In 5s and In 5p. A shell may have gaps between its marks, so its centre is a mean and needn't be a level. Weight in a distant band can pull a mark far out, and the centre too.", "Densities of states are of both spins, and are converged to about 5%, except beside narrow peaks and in dips. Those at the Fermi level are averaged over about 0.1 eV, so beside a steep edge they take in its tail.", "The rest of the states lies in shells that aren't named, such as most elements' outer s, or in no orbital, as between the atoms. Most metals' empty p shells aren't projected on, so their neighbours' counts and shares take in part of that weight.", "These states are calculated without spin–orbit coupling, which would split In 5p.", "The remaining notes are on the crystal's structure and ground state.", "r²SCAN puts the magnetic metals Cr, Fe and Co too low in energy beside many of their compounds, so one that has been made can seem unstable, most of all where that element is among its competing phases.", "r²SCAN can give a metal moments that are too large, or that the real one lacks, and can choose the wrong order."], "caution": "The crystal's structure or ground state is in some doubt; see the notes after the results.", "structure": {"cell": {"a": 7.387, "c": 3.376}, "sites": [["Zr", "3f", 0.3991, 0, 0], ["Co", "1a", 0, 0, 0], ["Co", "2d", "1/3", "2/3", 0.5], ["In", "3g", 0.7327, 0, 0.5]], "relaxed_in": "r²SCAN", "starting_structure": "a calculated one from the Alexandria database"}, "values": {"filled_shells": {"Zr 4d": {"electrons_per_atom": 3.1, "centre_eV": -1.9, "lower_mark_eV": -4.8, "upper_mark_eV": -0.4}, "Co 3d": {"electrons_per_atom": 7.8, "centre_eV": -1.78, "lower_mark_eV": -3.0, "upper_mark_eV": -0.7}, "In 5s": {"electrons_per_atom": 1.1, "centre_eV": -6.17, "lower_mark_eV": -8.2, "upper_mark_eV": -2.7}, "In 5p": {"electrons_per_atom": 2.4, "centre_eV": -2.71, "lower_mark_eV": -6.0, "upper_mark_eV": -0.5}}, "states_at_the_fermi_level_per_eV_per_atom": 0.67, "mean_states_per_eV_per_atom_in_ranges_from_the_fermi_level": {"−1.5 to 0 eV": 1.22, "−0.3 to 0 eV": 0.75, "0 to 0.3 eV": 0.46, "0 to 1.5 eV": 0.5}, "shares_at_the_fermi_level_percent": {"Zr 4d": 36, "Co 3d": 36, "In 5p": 19, "In 5s": 1, "the rest": 8}, "states_at_the_fermi_level_per_eV_per_atom_of_its_element": {"Zr 4d": 0.72, "Co 3d": 0.72, "In 5s": 0.016, "In 5p": 0.39}}, "ground_state": {"method": "r²SCAN", "program": "our DFT code", "energy_above_hull_meV_per_atom": 60, "magnetic_order": "ferrimagnetic", "kind_of_order_is_decided_in_this_method": false}, "notes_on_the_results": {"notes": ["Within 1.5 eV of the Fermi level the density of states, per eV and atom and averaged over about 0.1 eV, is highest (2.09) at −1.15 eV. It stays above half of that from −1.38 to −0.68 eV. Within 1.5 eV of the Fermi level it is lowest (0.20) at +0.40 eV.", "The remaining notes are on the crystal's structure and ground state.", "Another structure of this formula, one from Alexandria in space group Pmma, lies 10 meV per atom below the crystal.", "The magnetic order is undecided, since most of the net moment is that of Co spins, alone or in chains or layers, on which the other spins' couplings largely cancel, and no order was obtained that differs only in that these alternate."]}, "run_times": {"this_property": ["Our DFT code, r²SCAN single point with density of states (9 atoms, 396 k-points, 2,299-point k-mesh for the density of states, spin-polarised): 58 s on 16 vCPUs (AMD EPYC)."]}}